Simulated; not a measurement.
{"formula": "Rb3Mn4F12", "space_group": "Im-3m", "property": "relaxed structure and formation energy", "method": {"name": "r²SCAN+U (U = 1.7 eV on Mn)", "program": "dft", "known_error": "On oxides and halides with a U in our tests, it missed measured formation enthalpies by 0.03 eV per atom and volumes by 1% on average. Its competing phases and elements may have used any of our builds. Put on one zero, their energies agreed within 0.13 meV per atom in nine of ten, but about one magnetic run in fifty ended in another state."}, "notes": ["A learned potential took the relaxation's first steps, and DFT finished it. No distortion of lower symmetry was looked for, except any that an order of spins or orbitals brings, so the crystal may be unstable against one.", "The hull is built from a list of measured and predicted phases of these elements, in the same method. Most of those were relaxed by a learned potential and then loosely by DFT, which in a few left the potential's cell as it was.", "The energies of the metals with a U, and of O₂, F₂ and Cl₂, each have a shift that is fitted to measured formation enthalpies.", "In our tests on fluorides of Cr and Co, the method favoured the metal's higher valence by about 0.2 eV per metal atom, which bears on the energy above the hull.", "The states at the Fermi level are averaged over about 0.1 eV.", "The formation energy is relative to bcc Rb, Mn's fitted energy and F₂'s fitted energy.", "Our list of phases has no other structure of this formula, so none was compared.", "r²SCAN+U can choose the wrong magnetic order, or give one to a crystal that really has none."], "caution": "Some of these results are doubtful; see the notes after them.", "structure": {"cell": {"a": 8.307}, "sites": [["Rb", "6b", 0, 0.5, 0.5], ["Mn", "8c", 0.25, 0.25, 0.25], ["F", "24h", 0, 0.2552, 0.2552]], "relaxed_in": "r²SCAN+U (U = 1.7 eV on Mn)", "before_relaxation": {"source": "a calculated one from the Alexandria database", "space_group": "Im-3m", "cell": {"a": 8.433}, "sites": [["Rb", "6b", 0, 0.5, 0.5], ["Mn", "8c", 0.25, 0.25, 0.25], ["F", "24h", 0, 0.2551, 0.2551]]}}, "values": {"formation_energy_eV_per_atom": -2.993, "energy_above_hull_meV_per_atom": 14, "band_gap_eV": 0.0, "states_at_fermi_level_per_eV_per_atom": 0.15, "unenhanced_sommerfeld_coefficient_mJ_per_K2_per_mol_of_atoms": 0.36, "density_g_per_cm3": 4.08, "volume_Å3_per_atom": 15.08, "magnetic_order": "ferromagnetic", "kind_of_order_is_decided_in_this_method": true, "net_moment_μB_per_formula_unit": 19.0, "dimensions_of_bonding": 3, "is_polar": false, "nearest_neighbours_Å": {"Mn–F": 2.08, "Rb–F": 2.88}, "neighbours": {"Rb": "12 F (4 at 2.88 and 8 at 2.94 Å) [RbF₁₂ cuboctahedron]", "Mn": "6 F at 2.08 Å [MnF₆ octahedron]", "F": "2 Mn at 2.08 Å (177° apart) and 3 Rb (1 at 2.88 and 2 at 2.94 Å)"}, "shortest_distances_of_other_pairs_Å": {"Rb–Mn": 3.6}, "lowest_mixture_of_other_formulas": [{"formula": "Rb4Mn3F12", "space_group": "I4_1/amd", "share_of_atoms": 0.5, "formation_energy_eV_per_atom": -3.014, "structure_is_by_analogy": true}, {"formula": "RbMnF3", "space_group": "Pm-3m", "share_of_atoms": 0.263, "formation_energy_eV_per_atom": -3.043, "structure_is_from": "the Materials Project"}, {"formula": "MnF2", "space_group": "P4_2/mnm", "share_of_atoms": 0.237, "formation_energy_eV_per_atom": -2.953, "structure_is_from": "the Materials Project"}], "energy_above_that_mixture_meV_per_atom": 14}, "notes_on_the_results": {"notes": ["Through its 6 F, Mn shares corners with 6 Mn (Mn–F–Mn 177°). That count leaves out Rb.", "The relaxed crystal is itself among the listed phases, one from Alexandria.", "Occupations of the d shells' natural orbitals, out of 1 for each spin, with U = 1.7 eV on Mn: Mn, majority 1.00 × 3, 0.92 × 2 and minority 0.08 × 2, 0.03 × 3.", "The electrons with a U may settle in several states, and this is the lowest that a search found in this cell.", "Its electrons could fill whole bands, but these overlap the next by at least 1.15 eV.", "The crystal comes out as a metal with its U, which suits insulators: a U favours moments, and an order of charges or orbitals that would open a gap can be missed."]}, "run_times": {"relaxation_and_ground_state": ["The learned potential PET-OMat, first guess at the structure, which DFT may not use (19 atoms): 13 s on 4 vCPUs (AMD EPYC).", "r²SCAN+U single point, 7 runs (19 atoms, spin-polarised): from 8 s (3×3×3 k-mesh, light settings) to 36 s (128 k-points, light settings) on 4 vCPUs (Intel Xeon), summing to 2.8 min.", "r²SCAN+U single point, 11 runs (spin-polarised): from 14 s (19 atoms, 5×5×5 k-mesh, light settings) to 3.1 min (76 atoms, 128 k-points) on 16 vCPUs, summing to 8.5 min.", "r²SCAN+U search for the lowest filling of the orbitals, 3 runs (spin-polarised, light settings): from 14 s (19 atoms, 2×2×2 k-mesh) to 51 s (38 atoms, 4 k-points) on 4 vCPUs (Intel Xeon), summing to 83 s.", "r²SCAN+U relaxation, 6 runs (spin-polarised): from 9 s (19 atoms, 5×5×5 k-mesh, 4 steps) to 7.9 min (76 atoms, 128 k-points, 4 steps) on 16 vCPUs, summing to 17 min.", "r²SCAN+U single point (38 atoms, 54 k-points, spin-polarised, light settings): 20 s on 16 vCPUs (Intel Xeon).", "r²SCAN+U single point with band energies, 2 runs (19 atoms, 8×8×8 k-mesh, spin-polarised): 15 s (bands at 12 k-points) and 24 s (bands at 47 k-points) on 16 vCPUs (Intel Xeon).", "Together these used 7.3 vCPU-hours."]}}